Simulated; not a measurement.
{"formula": "TlInTiF6", "space_group": "Cm", "property": "orbital make-up of the electronic states", "method": {"name": "r²SCAN+U (U = 1.4 eV on Ti), with Löwdin's projections of the states", "program": "our DFT code", "known_error": "In our tests on eleven compounds of Cr to Ni, VASP's U, which acts on other orbitals than our DFT code's, gave the d states 1 to 9 points more of the valence edge, in one made the lowest empty state another band's, and moved the d states' centre up by up to 0.4 eV and the anion's p down by up to 0.6 in the five where those were compared, while another choice of orbitals often changes a share by 10 to 60% of itself."}, "notes": ["Our DFT code projects the states on free atoms' orbitals, made orthogonal by Löwdin's method, and our own script averages over energy, so counts and shares are approximate.", "A shell's centre is the mean energy of the middle 80% of its filled states, over all its element's atoms, and its marks are the means around their 10% and 90% points. Its count includes its share of the bonds, so a formally empty shell has one too.", "What a shell has below the lowest energy that is counted, as in the 2s bands of N, O and F, is left out, so its count can be short.", "Energies are from the valence-band top, and states are counted down to −12 eV, or −17 for Tl 6s and In 5s. A shell may have gaps between its marks, so its centre is a mean and needn't be a level. Weight in a distant band can pull a mark far out, and the centre too.", "The U lowers the filled states of the shell that it acts on and raises the empty ones, so these figures depend on its size.", "The shares of the highest filled and the lowest empty state are means over any states that are degenerate with them. Those within 0.3 eV can differ, since a flatter band nearby can outweigh that state.", "The rest of the states lies in shells that aren't named, such as most elements' outer s, or in no orbital, as between the atoms. Most metals' empty p shells aren't projected on, so their neighbours' counts and shares take in part of that weight.", "These states are calculated without spin–orbit coupling, which would split In 5p and Tl 6p.", "The remaining notes are on the crystal's structure and ground state.", "In our tests on five chlorides and bromides, the gap in r²SCAN with a U was up to 1.5 eV too narrow. We have tested no fluoride, whose gap may be several eV too narrow."], "structure": {"cell": {"a": 9.677, "b": 6.197, "c": 4.931, "beta": 92.29}, "sites": [["Tl", "2a", 0, 0, 0], ["In", "2a", 0.3325, 0, 0.6634], ["Ti", "2a", 0.6482, 0, 0.3335], ["F", "2a", 0.5183, 0, 0.0336], ["F", "2a", 0.7715, 0, 0.6291], ["F", "4b", 0.033, 0.2899, 0.4965], ["F", "4b", 0.247, 0.2801, 0.1737]], "relaxed_in": "r²SCAN+U (U = 1.4 eV on Ti)", "starting_structure": "a calculated one from the Alexandria database"}, "values": {"filled_shells": {"Tl 6s": {"electrons_per_atom": 1.9, "centre_eV": -2.89, "lower_mark_eV": -5.7, "upper_mark_eV": -1.7}, "Tl 6p": {"electrons_per_atom": 0.4, "centre_eV": -3.64, "lower_mark_eV": -5.6, "upper_mark_eV": -0.2}, "In 5s": {"electrons_per_atom": 1.7, "centre_eV": -0.83, "lower_mark_eV": -5.4, "upper_mark_eV": -0.1}, "In 5p": {"electrons_per_atom": 0.5, "centre_eV": -4.04, "lower_mark_eV": -5.8, "upper_mark_eV": -0.5}, "Ti 3d": {"electrons_per_atom": 1.7, "centre_eV": -5.24, "lower_mark_eV": -5.8, "upper_mark_eV": -4.0}, "F 2p": {"electrons_per_atom": 5.5, "centre_eV": -4.09, "lower_mark_eV": -5.5, "upper_mark_eV": -3.0}}, "shares_within_0.3_eV_of_the_valence_band_top_percent": {"In 5s": 67, "F 2p": 16, "Tl 6p": 5, "Tl 6s": 4, "In 5p": 4, "Ti 3d": 2, "the rest": 2}, "shares_within_0.3_eV_of_the_conduction_band_bottom_percent": {"Ti 3d": 82, "F 2p": 13, "Tl 6p": 1, "In 5p": 1, "the rest": 2}, "shares_of_the_highest_filled_state_percent": {"In 5s": 68, "F 2p": 18, "Tl 6s": 4, "Tl 6p": 3, "In 5p": 3, "Ti 3d": 2, "the rest": 1}, "shares_of_the_lowest_empty_state_percent": {"Ti 3d": 83, "F 2p": 10, "Tl 6p": 3, "In 5p": 3, "the rest": 1}}, "ground_state": {"method": "r²SCAN+U", "program": "our DFT code", "energy_above_hull_meV_per_atom": 18, "magnetic_order": "none"}, "run_times": {"this_property": ["Our DFT code, r²SCAN+U single point with density of states (9 atoms, 5×5×5 k-mesh, 11×11×11 k-mesh for the density of states): 37 s on 16 vCPUs (Intel Xeon)."]}}